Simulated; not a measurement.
{"molecule": "Nb(NtBu)(NEt2)", "what": "The cross section and rate for the ionisation of (tert-butylimido)(diethylamido)niobium by electrons, with its polarisability, in the gas", "formula": "C8H19N2Nb", "ligands": {"NtBu": "tert-butylimido", "NEt2": "diethylamido"}, "about": "Each species is calculated as one molecule in vacuum, in its lowest form found. Molecules are chosen to fill series, and some have never been made.", "series": ["The ions of Nb(NtBu)X, in the gas", "The ions of Nb(NtBu)(NEt2)ₙ, in the gas"], "method": {"structure": "The lowest form found of the neutral, a triplet, from starts that the learned potential OrbMol-v2 proposed. It was relaxed in ωB97X-D3(BJ), in PySCF.", "cross_section": "The binary-encounter-Bethe (BEB) model of Kim and Rudd (Phys. Rev. A 50, 3954), a formula with no fitted constant, on the binding and kinetic energies of Hartree–Fock orbitals from PySCF 2.15.1. Those are in def2-TZVP. The level with the largest share (95%) of the orbital that ωB97X-D3(BJ)'s ion lacks is moved to ωB97M-V's vertical ionisation energy, as is any that lies above that, and the others keep Hartree–Fock's energies, which are often too deep. The rates depend strongly on those levels, so they're rougher than the peak. It's the total over all the ions that a collision gives, but leaves out excitation followed by autoionisation. Orbitals of like energies are listed together. Atoms beyond Ne have that basis uncontracted, and SBKJC core potentials, after Huo and Kim (Chem. Phys. Lett. 319, 576). Ionisation from those cores is left out.", "on_G₀W₀'s_levels": "The same sum, on ωB97X-D3(BJ)'s orbitals in that basis, with their binding energies from PySCF's G₀W₀ (density-fitted, by analytic continuation), and with no level moved. Each estimates a band of the photoelectron spectrum, without spin–orbit coupling, though beyond about 20 eV a real band often breaks up into satellites. Levels that DFT puts deeper than 40 eV only keep DFT's energies, and are marked so. A level's make-up is Löwdin's, in the free atoms' orbitals. Each spin has levels of its own, which only roughly stand for the ion's multiplets.", "dipole_and_polarisability": "ωB97M-V without its VV10 term, in PySCF, with all electrons in x2c-TZVPPall and diffuse functions. The polarisability is the electronic part alone, from the dipole in small static fields."}, "checks_against_measurements": ["On 1 measured peak cross section of a transition metal's compound, BEB on Hartree–Fock's levels is off by 0.30 Å² (2.0%), but that is too few to judge. BEB on G₀W₀'s levels is off by 9.7%.", "The rates, and the cross sections away from the peak, aren't checked.", "On 23 measured first photoelectron bands of transition metals' compounds (mostly closed shells), G₀W₀ is off by a mean of 0.25 eV (2.6%) and at most 0.7 eV, which passes the limit of 5% that was set beforehand. Their deeper levels aren't checked.", "On 16 measured polarisabilities (of hydrides, halides, three metallocenes and OsO4), ωB97M-V is off by a mean of 0.31 Å³ (3.6%), which passes the limit of 6% that was set beforehand, as do its trends. It had no case like this one, so this counts as unchecked."], "doubts": ["Some of these results are doubtful; see the notes after them."], "vertical_ionisation_energy_eV": {"ωB97M-V": 6.12, "PBE0-D3(BJ)": 6.14, "r²SCAN-D4": 6.12, "B2GP-PLYP-D3(BJ)": 6.08}, "Hartree–Fock_orbitals_[binding_eV,kinetic_eV,electrons]": [[7.0, 22.8, 1, "moved to the ionisation energy"], [8.3, 41.0, 1], [8.9, 39.3, 1], [9.4, 40.4, 2], [9.7, 42.7, 1], [10.4, 43.8, 1], [10.6, 43.6, 1], [12.0, 41.0, 2], [12.8, 33.5, 3], [13.0, 33.7, 3], [13.1, 40.9, 2], [13.4, 32.4, 2], [13.8, 29.0, 4], [14.4, 30.2, 4], [14.6, 27.3, 4], [15.4, 30.4, 2], [16.2, 26.8, 4], [16.3, 30.9, 2], [16.9, 28.4, 4], [17.4, 26.3, 2], [19.3, 41.2, 2], [21.1, 36.9, 2], [23.0, 35.5, 2], [25.1, 34.7, 4], [25.4, 47.4, 1], [25.9, 39.3, 2], [26.6, 47.5, 1], [27.9, 36.1, 2], [30.6, 39.8, 1], [31.6, 44.6, 2], [32.0, 45.9, 1], [43.5, 46.0, 2], [45.0, 44.2, 1], [47.0, 44.6, 3], [73.5, 31.0, 1], [75.8, 30.6, 1], [305.4, 435.9, 16], [422.2, 601.9, 4]], "BEB_cross_section_Å²": {"8 eV": 0.504, "10 eV": 1.3, "12 eV": 2.53, "15 eV": 5.31, "20 eV": 11.9, "30 eV": 21.4, "50 eV": 29.2, "70 eV": 30.9, "100 eV": 30.0, "200 eV": 23.8, "500 eV": 13.9, "1000 eV": 8.43}, "its_peak": {"eV": 74, "Å²": 30.9}, "BEB_rate_coefficient_for_Maxwellian_electrons_m³_per_s": {"kT = 2 eV": {"value": 1.8e-15, "with_the_methods'_highest_and_lowest_ionisation_energies": [1.8e-15, 1.8e-15]}, "kT = 3 eV": {"value": 9.3e-15, "with_the_methods'_highest_and_lowest_ionisation_energies": [9.3e-15, 9.4e-15]}, "kT = 5 eV": {"value": 4.8e-14, "with_the_methods'_highest_and_lowest_ionisation_energies": [4.8e-14, 4.8e-14]}, "kT = 10 eV": {"value": 2.2e-13, "with_the_methods'_highest_and_lowest_ionisation_energies": [2.2e-13, 2.2e-13]}}, "on_G₀W₀'s_levels": {"G₀W₀_levels_[binding_eV,kinetic_eV,electrons,make-up]": [[6.4, 25.4, 1, "50% Nb 5s, 42% Nb 4d"], [6.5, 43.6, 1, "83% Nb 4d"], [8.1, 43.2, 2, "66% N 2p"], [8.8, 42.3, 4, "55% N 2p, 25% Nb 4d"], [10.8, 42.5, 1, "33% N 2p, 32% C 2p"], [10.9, 42.1, 1, "33% C 2p, 30% N 2p"], [11.8, 34.5, 5, "59% C 2p, 28% H 1s"], [11.9, 40.8, 2, "44% C 2p, 26% N 2p"], [12.1, 34.4, 1, "50% C 2p, 36% H 1s"], [12.5, 33.3, 2, "57% C 2p, 33% H 1s"], [12.9, 29.7, 4, "56% C 2p, 40% H 1s"], [13.3, 31.6, 2, "60% C 2p, 28% H 1s"], [13.6, 28.6, 6, "58% C 2p, 33% H 1s"], [14.3, 31.5, 2, "60% C 2p, 22% H 1s"], [14.8, 27.8, 4, "64% C 2p, 25% H 1s"], [14.8, 31.7, 2, "52% C 2p, 23% H 1s"], [15.5, 28.6, 4, "58% C 2p, 22% H 1s"], [15.9, 27.2, 2, "57% C 2p, 22% H 1s"], [17.1, 41.5, 2, "34% C 2p, 22% H 1s"], [18.8, 37.6, 2, "30% C 2p, 30% H 1s"], [20.5, 36.5, 2, "36% C 2s, 32% H 1s"], [22.0, 35.5, 4, "47% C 2s, 32% H 1s"], [22.0, 48.0, 2, "32% N 2s, 23% C 2p"], [22.6, 40.5, 2, "40% C 2s, 26% H 1s"], [24.2, 37.1, 2, "57% C 2s, 25% H 1s"], [26.0, 41.8, 2, "50% C 2s"], [27.0, 46.0, 2, "37% N 2s, 32% C 2s"], [38.6, 45.6, 2, "98% Nb 4p"], [41.0, 44.7, 4, "96% Nb 4p", "DFT's"], [65.7, 30.9, 2, "96% Nb 4s", "DFT's"], [279.5, 435.5, 16, "99% C 1s", "DFT's"], [391.1, 601.4, 4, "100% N 1s", "DFT's"]], "BEB_cross_section_Å²": {"8 eV": 0.587, "10 eV": 2.0, "12 eV": 3.67, "15 eV": 7.75, "20 eV": 15.7, "30 eV": 26.5, "50 eV": 34.7, "70 eV": 36.1, "100 eV": 34.7, "200 eV": 27.1, "500 eV": 15.7, "1000 eV": 9.48}, "its_peak": {"eV": 70, "Å²": 36.1}, "BEB_rate_coefficient_for_Maxwellian_electrons_m³_per_s": {"kT = 2 eV": 2.4e-15, "kT = 3 eV": 1.3e-14, "kT = 5 eV": 6.4e-14, "kT = 10 eV": 2.8e-13}, "agreement": "Its first level, at 6.36 eV, is 4% above ωB97M-V's vertical ionisation energy. Its peak is 17% above that on Hartree–Fock's levels, and its rate at kT = 3 eV is 39% above theirs."}, "in_ωB97M-V": {"dipole_moment_D": 1.68, "mean_polarisability_Å³": 28.1}, "atoms_in_ωB97X-D3(BJ)_Å": "Nb 0.000 0.000 0.000; C 0.889 1.805 3.229; C 1.207 2.297 1.810; C 2.707 2.603 1.680; C 0.382 3.553 1.493; N 0.858 1.267 0.856; H -0.184 1.576 3.320; H 1.459 0.889 3.452; H 1.149 2.568 3.981; H 3.299 1.698 1.885; H 2.939 2.941 0.658; H 3.012 3.390 2.389; H 0.584 3.893 0.466; H -0.693 3.332 1.579; H 0.627 4.372 2.190; C -1.142 -1.582 2.727; C -2.253 -0.829 2.006; N -1.836 -0.405 0.681; C -2.906 0.140 -0.149; C -3.551 1.418 0.389; H -1.459 -1.882 3.738; H -0.859 -2.490 2.170; H -0.245 -0.949 2.831; H -3.147 -1.479 1.919; H -2.560 0.038 2.624; H -2.487 0.357 -1.155; H -3.682 -0.633 -0.318; H -4.080 1.237 1.337; H -4.283 1.819 -0.330; H -2.782 2.186 0.569", "notes_on_the_results": {"doubts": ["The singlet of Nb(NtBu)(NEt2) lies too close to its triplet to be sure of its spin."]}, "run_times": ["ωB97X-D3(BJ) relaxations of a neutral species, with its vibrations, and its single points in four functionals and with spin–orbit coupling, and its ions at that structure, its Hartree–Fock orbitals and its dipole in small fields, in PySCF (30 atoms): 3,718 s on 16 vCPUs (AMD EPYC).", "ωB97X-D3(BJ) single points of a neutral and its cation, with the neutral's Hartree–Fock orbitals and G0W0 levels, in PySCF (30 atoms): 914 s on 16 vCPUs (Intel Xeon)."]}